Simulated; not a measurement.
{"material": "amorphous SiO₂/largely crystalline HfO₂ with an oxide layer of 50% Ac and 50% Hg", "family": "dipole layers between amorphous silica and largely crystalline hafnia", "design": {"dopant": "Hg", "codopant": "Ac", "share": 50}, "added_cations_1e14_per_cm2": {"Ac": 3.63, "Hg": 3.63}, "method": "Learned potentials made this structure. NEP89 quenched the two films, and PET-MAD relaxed them, and then, with every mass set to 25 u, melted the middle of the stack at 5000 K, held it at 3200 K for 4.5 ps, cooled it to 1400 K in 9 ps and then to 100 K, and relaxed it. r²SCAN at 500 eV (PAW, Γ point, dipole correction) then relaxed it for up to 12 steps, towards 0.12 eV/Å. Atoms tagged 0 stayed where the potentials put them, and those tagged 2 moved as one body. The undoped stacks' and crystalline oxides' values were calculated beforehand in the DFT code, with the same PAW files. A threshold shift is the vacuum step of a blank, which is the same stack with a layer of HfO₂, less this stack's.", "check_against_measurements": "This method missed its check: for six elements, differences between mean shifts were 0.32 V off, where 0.25 was allowed and predicting no change gives 0.44. That supports a large change's direction, and not its size. The other quantities are unchecked. No measured shift was compared for Ac. No measured shift was compared for Hg.", "limits": "There is no silicon channel, gate metal or fixed charge, and the layer was put at the interface by hand. The potentials have no explicit long-range electrostatics. PET-MAD's energies favour large dipoles more than r²SCAN's do, so it probably exaggerates differences between layers. The slab's free faces can set its gap. The melt's height is fixed by an assumed volume for each oxide, which the added thickness mostly repeats.", "note": "This is one small glass. Its step scatters from glass to glass by 0.6 to 1.2 V, depending on the layer, so only the mean of many is a prediction. A state's shares are as the DFT code divides it among the atoms, and another division would give other shares.", "zero_of_the_shifts": "The blank only adds HfO₂ to HfO₂, which should shift nothing, yet its vacuum step lies 0.26 ± 0.05 V from that of the stack with no layer, for an unknown cause. So the zero of these shifts is unsure by about that much, and those from the blank were mostly more negative than the measured ones.", "left_out_of_the_mean_because": "the gap was under 0.2 eV", "r2SCAN": {"vacuum_step_hafnia_less_silica_eV": -0.54, "slab_gap_eV": 0.05, "highest_filled_state_shares": {"O": 0.91, "Si": 0.0, "Hf": 0.04, "Ac": 0.0, "Hg": 0.04}, "lowest_empty_state_shares": {"O": 0.87, "Si": 0.0, "Hf": 0.03, "Ac": 0.01, "Hg": 0.09}, "threshold_shift_V": -1.14, "largest_force_left_eV_per_angstrom": 0.091, "dopants": {"Ac": {"effective_coordination_number": 5.63, "oxygen_bond_angstrom": 2.525, "share_of_its_oxygens_on_Si": 0.32, "share_of_its_oxygens_on_Hf": 0.63}, "Hg": {"effective_coordination_number": 1.78, "oxygen_bond_angstrom": 2.104, "share_of_its_oxygens_on_Si": 0.57, "share_of_its_oxygens_on_Hf": 0.29}}, "Si_O_Si_bridges": 44, "oxygens_on_one_Si": 8, "O_O_bonds": 0}, "structure_from_the_learned_potentials": {"cell_angstrom": [10.5, 10.5, 30.0], "elements": "O O Si O O Si O Si Si O O O Si O O O O O O O O O O Si O O O O O Si Si O Si Si O O O O Si O O O O Si Si O Si Si Si O O Si Si O Si O O O Si O O O Si O Si O O Si O O O Si O O Hf O O O Hf O Hf O O O O O O Hf O O Hf O O O O O Hf O Hf O Hf O Hf O Hf Hf O Hf Hf Hf O Hf O O Hf O O Hf O Hf O Hf O O O O O O O O Hf Hf O Hf O O O O Hf O Hf O O O O O O O O Ac O Hg Ac O O Ac Hg Hg Hg Ac O O", "tags": "101110010000011110111100011001100101111000100010100000101101001000011010121221211211122112111121122211222212222121212122112212211112111222211212111111111111111111", "positions_angstrom": [[6.669, 7.678, 11.58], [4.267, 9.809, 8.971], [2.879, 0.985, 12.002], [0.773, 9.436, 14.574], [3.305, 2.531, 11.771], [1.011, 0.326, 6.924], [6.202, 9.382, 7.051], [8.028, 0.401, 12.39], [4.406, 6.244, 7.392], [1.91, 1.123, 5.822], [3.037, 5.492, 7.783], [6.726, 3.792, 5.363], [10.164, 8.204, 6.811], [1.025, 6.723, 10.38], [9.504, 0.412, 13.143], [1.588, 0.793, 12.946], [8.999, 4.178, 11.136], [7.624, 4.59, 7.781], [2.601, 8.622, 10.345], [4.61, 3.531, 14.97], [4.043, 0.097, 12.693], [2.462, 0.65, 10.476], [8.337, 10.475, 8.041], [10.288, 6.881, 9.352], [7.386, 8.302, 9.09], [2.054, 3.857, 9.55], [8.196, 9.761, 11.197], [5.408, 3.419, 7.645], [9.9, 5.67, 8.347], [1.522, 7.954, 11.318], [3.894, 4.862, 15.478], [10.489, 1.35, 7.629], [3.357, 1.663, 6.349], [2.253, 3.599, 11.123], [8.288, 2.269, 6.709], [0.407, 5.464, 12.856], [2.279, 7.278, 12.648], [2.794, 4.968, 11.789], [7.864, 8.246, 10.637], [9.252, 4.658, 5.859], [2.946, 2.609, 7.63], [0.332, 9.541, 6.198], [0.808, 3.207, 11.725], [2.288, 4.052, 7.958], [7.985, 3.82, 6.391], [8.599, 2.178, 9.345], [8.002, 3.008, 10.593], [4.647, 9.438, 7.43], [2.751, 9.968, 9.465], [0.233, 6.815, 6.176], [1.908, 10.267, 8.148], [6.268, 4.406, 8.634], [8.918, 1.454, 7.948], [4.84, 5.424, 6.027], [10.09, 4.091, 12.365], [10.433, 8.205, 8.425], [4.84, 6.199, 15.632], [6.624, 3.764, 10.074], [7.622, 9.087, 7.704], [9.125, 7.224, 10.481], [4.16, 0.255, 6.577], [5.475, 5.844, 8.601], [0.446, 10.148, 13.195], [4.175, 7.852, 7.183], [10.364, 5.351, 6.814], [8.543, 8.26, 6.652], [1.026, 4.237, 6.957], [2.008, 5.653, 13.001], [2.65, 5.39, 14.434], [4.233, 2.712, 5.433], [7.745, 1.877, 11.716], [5.255, 3.833, 6.048], [6.942, 1.275, 16.429], [6.713, 0.809, 24.577], [6.938, 2.501, 20.44], [6.716, 4.309, 24.587], [1.462, 0.807, 24.577], [7.934, 0.713, 20.173], [2.758, 9.55, 24.208], [7.985, 9.073, 18.568], [7.093, 6.085, 20.451], [9.483, 2.557, 22.818], [5.554, 0.787, 21.019], [9.497, 0.441, 16.944], [8.059, 4.229, 20.657], [9.155, 7.809, 24.629], [6.761, 6.056, 22.625], [1.483, 3.568, 17.416], [5.569, 4.365, 21.01], [6.758, 9.559, 22.62], [1.658, 5.858, 20.459], [0.415, 0.884, 21.089], [0.89, 5.202, 18.768], [5.61, 7.816, 20.85], [6.762, 2.565, 22.623], [5.726, 10.038, 18.738], [9.51, 4.147, 19.156], [1.51, 6.053, 22.625], [2.76, 2.553, 24.211], [6.714, 7.81, 24.578], [6.84, 9.471, 20.474], [5.858, 5.816, 18.84], [8.009, 9.556, 24.203], [4.23, 9.552, 22.818], [0.096, 0.807, 23.103], [8.01, 2.555, 24.207], [0.532, 9.058, 11.931], [8.01, 6.056, 24.21], [2.759, 6.051, 24.212], [0.095, 7.806, 23.104], [3.903, 7.803, 24.635], [4.321, 4.443, 19.432], [3.908, 4.301, 24.637], [0.405, 2.574, 18.91], [5.344, 7.803, 23.107], [0.644, 7.736, 20.769], [4.232, 6.053, 22.824], [7.912, 0.592, 18.042], [1.462, 7.803, 24.58], [0.099, 4.306, 23.108], [9.978, 4.169, 16.981], [1.56, 9.783, 20.499], [9.154, 0.803, 24.628], [9.481, 9.557, 22.812], [3.684, 0.939, 17.183], [3.902, 0.798, 24.63], [1.512, 2.563, 22.624], [2.871, 4.264, 20.915], [0.24, 4.266, 20.991], [2.851, 0.928, 20.551], [4.24, 0.934, 19.067], [5.349, 4.305, 23.111], [2.935, 9.417, 19.009], [1.622, 2.567, 20.524], [5.448, 2.623, 19.068], [4.235, 2.556, 22.824], [1.508, 9.554, 22.621], [9.158, 4.304, 24.631], [5.344, 0.803, 23.105], [8.19, 7.868, 20.778], [9.596, 8.017, 19.143], [1.465, 4.306, 24.586], [3.804, 9.17, 15.963], [9.482, 6.056, 22.821], [8.157, 2.649, 18.614], [9.366, 3.535, 13.632], [6.857, 0.152, 13.443], [3.294, 6.295, 19.411], [8.737, 6.077, 19.031], [4.543, 7.846, 18.101], [3.143, 4.686, 16.906], [3.1, 8.247, 14.388], [1.287, 10.167, 16.893], [2.914, 2.912, 18.846], [1.147, 2.135, 16.106], [9.217, 2.377, 15.596], [6.956, 5.944, 15.614], [9.365, 6.424, 16.346], [5.403, 9.165, 12.096], [4.977, 1.163, 15.234], [0.207, 9.724, 19.095], [0.064, 7.789, 17.34]]}, "structure_after_r2SCAN": {"cell_angstrom": [10.5, 10.5, 30.0], "elements": "O O Si O O Si O Si Si O O O Si O O O O O O O O O O Si O O O O O Si Si O Si Si O O O O Si O O O O Si Si O Si Si Si O O Si Si O Si O O O Si O O O Si O Si O O Si O O O Si O O Hf O O O Hf O Hf O O O O O O Hf O O Hf O O O O O Hf O Hf O Hf O Hf O Hf Hf O Hf Hf Hf O Hf O O Hf O O Hf O Hf O Hf O O O O O O O O Hf Hf O Hf O O O O Hf O Hf O O O O O O O O Ac O Hg Ac O O Ac Hg Hg Hg Ac O O", "tags": "101110010000011110111100011001100101111000100010100000101101001000011010121221211211122112111121122211222212222121212122112212211112111222211212111111111111111111", "positions_angstrom": [[6.646, 7.649, 11.562], [4.267, 9.809, 8.971], [2.841, 0.963, 11.974], [0.73, 9.354, 14.517], [3.252, 2.511, 11.766], [1.011, 0.326, 6.924], [6.202, 9.382, 7.051], [8.005, 0.371, 12.365], [4.406, 6.244, 7.392], [1.91, 1.123, 5.822], [3.037, 5.492, 7.783], [6.726, 3.792, 5.363], [10.164, 8.204, 6.811], [1.039, 6.704, 10.354], [9.483, 0.374, 13.124], [1.552, 0.751, 12.913], [8.946, 4.177, 11.129], [7.624, 4.59, 7.781], [2.617, 8.605, 10.348], [4.526, 3.51, 14.932], [4.023, 0.071, 12.637], [2.426, 0.636, 10.452], [8.337, 10.475, 8.041], [10.288, 6.881, 9.352], [7.386, 8.302, 9.09], [2.042, 3.859, 9.551], [8.17, 9.733, 11.184], [5.408, 3.419, 7.645], [9.9, 5.67, 8.347], [1.522, 7.932, 11.302], [3.755, 4.796, 15.475], [10.489, 1.35, 7.629], [3.357, 1.663, 6.349], [2.205, 3.591, 11.13], [8.288, 2.269, 6.709], [0.332, 5.489, 12.814], [2.243, 7.256, 12.651], [2.751, 4.948, 11.821], [7.852, 8.216, 10.635], [9.252, 4.658, 5.859], [2.946, 2.609, 7.63], [0.332, 9.541, 6.198], [0.75, 3.211, 11.724], [2.288, 4.052, 7.958], [7.985, 3.82, 6.391], [8.599, 2.178, 9.345], [7.975, 2.994, 10.588], [4.647, 9.438, 7.43], [2.748, 9.948, 9.462], [0.233, 6.815, 6.176], [1.908, 10.267, 8.148], [6.268, 4.406, 8.634], [8.918, 1.454, 7.948], [4.84, 5.424, 6.027], [10.028, 4.099, 12.362], [10.433, 8.205, 8.425], [4.681, 6.156, 15.632], [6.596, 3.735, 10.062], [7.622, 9.087, 7.704], [9.122, 7.206, 10.477], [4.16, 0.255, 6.577], [5.475, 5.844, 8.601], [0.422, 10.092, 13.15], [4.175, 7.852, 7.183], [10.364, 5.351, 6.814], [8.543, 8.26, 6.652], [1.026, 4.237, 6.957], [1.929, 5.638, 13.007], [2.492, 5.323, 14.466], [4.233, 2.712, 5.433], [7.729, 1.845, 11.696], [5.255, 3.833, 6.048], [6.857, 1.15, 16.418], [6.591, 0.591, 24.552], [6.801, 2.361, 20.45], [6.594, 4.09, 24.562], [1.34, 0.589, 24.553], [7.776, 0.542, 20.264], [2.635, 9.331, 24.184], [7.933, 8.919, 18.636], [6.968, 5.878, 20.43], [9.361, 2.339, 22.793], [5.42, 0.568, 20.972], [9.37, 0.289, 16.992], [7.957, 4.051, 20.668], [9.032, 7.591, 24.605], [6.639, 5.837, 22.601], [1.365, 3.392, 17.383], [5.453, 4.158, 20.971], [6.636, 9.341, 22.595], [1.562, 5.652, 20.444], [0.303, 0.655, 21.024], [0.752, 5.052, 18.74], [5.517, 7.611, 20.767], [6.64, 2.347, 22.599], [5.68, 9.871, 18.689], [9.386, 3.964, 19.163], [1.388, 5.835, 22.601], [2.638, 2.335, 24.186], [6.592, 7.592, 24.554], [6.778, 9.232, 20.466], [5.761, 5.565, 18.799], [7.887, 9.337, 24.179], [4.108, 9.333, 22.793], [-0.026, 0.589, 23.079], [7.888, 2.337, 24.183], [0.504, 9.036, 11.868], [7.888, 5.838, 24.186], [2.636, 5.832, 24.188], [-0.027, 7.588, 23.08], [3.781, 7.585, 24.611], [4.219, 4.232, 19.367], [3.786, 4.083, 24.613], [0.297, 2.416, 18.882], [5.222, 7.585, 23.083], [0.549, 7.517, 20.741], [4.11, 5.835, 22.8], [7.76, 0.431, 18.042], [1.34, 7.584, 24.556], [-0.023, 4.088, 23.083], [9.811, 3.946, 16.969], [1.492, 9.548, 20.486], [9.032, 0.585, 24.604], [9.359, 9.339, 22.787], [3.559, 0.802, 17.188], [3.78, 0.58, 24.606], [1.39, 2.345, 22.599], [2.766, 4.008, 20.826], [0.14, 4.052, 20.956], [2.759, 0.738, 20.594], [4.144, 0.692, 19.107], [5.227, 4.087, 23.087], [2.911, 9.266, 19.031], [1.497, 2.347, 20.514], [5.336, 2.413, 19.05], [4.113, 2.337, 22.799], [1.386, 9.336, 22.597], [9.036, 4.086, 24.606], [5.222, 0.585, 23.081], [8.11, 7.639, 20.781], [9.496, 7.79, 19.146], [1.343, 4.088, 24.561], [3.788, 9.151, 15.95], [9.36, 5.838, 22.797], [8.045, 2.427, 18.685], [9.31, 3.558, 13.639], [6.842, 0.133, 13.427], [3.201, 6.097, 19.427], [8.595, 5.874, 18.992], [4.506, 7.643, 18.094], [3.037, 4.542, 16.912], [3.086, 8.227, 14.362], [1.177, 10.026, 16.88], [2.8, 2.672, 18.767], [1.041, 1.985, 16.071], [9.086, 2.135, 15.464], [6.806, 5.764, 15.53], [9.276, 6.074, 16.309], [5.373, 9.132, 12.053], [4.917, 1.1, 15.156], [0.172, 9.464, 19.064], [-0.172, 7.576, 17.271]]}, "run_times": ["melt and quench of 2 cells with the learned potential PET-MAD, 64 runs (162 atoms): 2,187 to 12,971 s each on 4 vCPUs (AMD EPYC, Intel Xeon).", "r²SCAN relaxation, 117 runs (162 atoms): 395 to 4,771 s each on 16 vCPUs (AMD EPYC, Intel Xeon).", "HSE06 single point (162 atoms): 1,364 s on 16 vCPUs (AMD EPYC)."]}